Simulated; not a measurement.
{"series": "on several surfaces: Zr(OMe)₄ monomer binds at X–H and loses OMe as MeOH", "what_changes": "the surface", "about": "These values are gathered from the members' own records, and the series may have further members that aren't given here. A pair of members is compared in the methods that have both. The methods disagree on it if two put it in opposite orders, each by more than any stated margin, and it's otherwise too close to tell if one is within that margin. Signs are counted likewise. A percentage is null where the mean size is within the margin. Agreement between methods doesn't show that they're right.", "quantities": [{"quantity": "the barrier from the lowest earlier minimum on the surface to the saddle, in eV", "methods_and_checks": [{"for": ["Si(100)-(2×1), with one H on each dimer atom"], "about": "Plane-wave PAW DFT on slabs in VASP 6.6.1, with no zero-point terms. A learned potential proposed the structures, r²SCAN+rVV10 converged them, and any other method is a single point on those. This sort of step hasn't been checked against measurements. Where 17 of our saddles' energies from the gas were set against experiments, mostly for small molecules on silicon and metals, r²SCAN+rVV10 was off by 0.38 eV on average (70% of their mean size), and too low in 16. On the same structures the error was 0.30 eV (55%) in rev-vdW-DF2, 0.28 eV (51%) in RPBE. These checks, and any counts of repeated searches, are from calculations in our DFT code, another code. On our DFT code's structures for 81 cases, VASP's barriers and energies differed from that code's by a mean 0.016 eV in r²SCAN+rVV10 (1.4% of their mean size), by 0.009 eV or less in HSE06-D3(BJ) and RPBE (under 1%), and by 0.031 eV in rev-vdW-DF2 (3%). In the 38 quickest of 64 cases that were repeated whole, r²SCAN+rVV10's values differed by a median 0.013 eV (1%). But three of those searches ended with another path or site, and had values up to fourfold, or 1.5 eV, apart. RPBE has no dispersion term, so can put a state that dispersion binds, as it does a large adsorbed molecule, far too high. The methods' agreement is therefore also counted without it. A value “on a cluster” is a hybrid's on the slab, corrected to the named method on a cluster that is cut from it, and so isn't independent of that hybrid's."}, {"for": ["hydroxylated monoclinic ZrO₂(-111), with 4.5 bridging OH per nm²", "hydroxylated α-Al₂O₃(0001), with 15.3 bridging OH per nm²"], "about": "Plane-wave PAW DFT on slabs in VASP 6.6.1, with no zero-point terms. A learned potential proposed the structures, r²SCAN+rVV10 converged them, and any other method is a single point on those. This sort of step missed our check against measurements. Against 4 measured apparent activation energies, of silanes with silica's OH and of water with Al–CH₃, with zero-point terms added, r²SCAN+rVV10 was off by 0.27 eV on average (31% of their mean size), and too low in 2. On the same structures the error was 0.26 eV (30%) in HSE06-D3(BJ), 0.28 eV (33%) in rev-vdW-DF2, 0.48 eV (56%) in RPBE. Of 5 differences over 0.3 eV between those cases, r²SCAN+rVV10 had the right sign in 3, and was off by 0.45 eV (55%) on average. One reference was measured in supercritical CO₂, and one is our slope through two measured rates. No barrier of a metal precursor, or on a nitride, was checked. As a rough test of energies, one molecule's ligand exchanges in r²SCAN+rVV10 released this share of a whole cycle's measured heat, which includes the film's condensation: 72% for Al₂O₃. These checks, and any counts of repeated searches, are from calculations in our DFT code, another code. On our DFT code's structures for 81 cases, VASP's barriers and energies differed from that code's by a mean 0.016 eV in r²SCAN+rVV10 (1.4% of their mean size), by 0.009 eV or less in HSE06-D3(BJ) and RPBE (under 1%), and by 0.031 eV in rev-vdW-DF2 (3%). In the 38 quickest of 64 cases that were repeated whole, r²SCAN+rVV10's values differed by a median 0.013 eV (1%). But three of those searches ended with another path or site, and had values up to fourfold, or 1.5 eV, apart. RPBE has no dispersion term, so can put a state that dispersion binds, as it does a large adsorbed molecule, far too high. The methods' agreement is therefore also counted without it."}, {"for": ["β-Si₃N₄(0001) with 6.0 NH₂ and 6.0 NH per nm²"], "about": "Plane-wave PAW DFT on slabs in VASP 6.6.1, with no zero-point terms. A learned potential proposed the structures, r²SCAN+rVV10 converged them, and any other method is a single point on those. This sort of step missed our check against measurements. Against 4 measured apparent activation energies, of silanes with silica's OH and of water with Al–CH₃, with zero-point terms added, r²SCAN+rVV10 was off by 0.27 eV on average (31% of their mean size), and too low in 2. On the same structures the error was 0.26 eV (30%) in HSE06-D3(BJ), 0.28 eV (33%) in rev-vdW-DF2, 0.48 eV (56%) in RPBE. Of 5 differences over 0.3 eV between those cases, r²SCAN+rVV10 had the right sign in 3, and was off by 0.45 eV (55%) on average. One reference was measured in supercritical CO₂, and one is our slope through two measured rates. No barrier of a metal precursor, or on a nitride, was checked. As a rough test of energies, one molecule's ligand exchanges in r²SCAN+rVV10 released this share of a whole cycle's measured heat, which includes the film's condensation: 72% for Al₂O₃. These checks, and any counts of repeated searches, are from calculations in our DFT code, another code. On our DFT code's structures for 81 cases, VASP's barriers and energies differed from that code's by a mean 0.016 eV in r²SCAN+rVV10 (1.4% of their mean size), by 0.009 eV or less in HSE06-D3(BJ) and RPBE (under 1%), and by 0.031 eV in rev-vdW-DF2 (3%). In the 38 quickest of 64 cases that were repeated whole, r²SCAN+rVV10's values differed by a median 0.013 eV (1%). But three of those searches ended with another path or site, and had values up to fourfold, or 1.5 eV, apart. RPBE has no dispersion term, so can put a state that dispersion binds, as it does a large adsorbed molecule, far too high. The methods' agreement is therefore also counted without it. A value “on a cluster” is a hybrid's on the slab, corrected to the named method on a cluster that is cut from it, and so isn't independent of that hybrid's."}], "members": [{"member": "Si(100)-(2×1), with one H on each dimer atom", "r²SCAN+rVV10": 1.07, "HSE06-D3(BJ)": 1.1, "rev-vdW-DF2": 1.04, "RPBE": 1.08, "ωB97M-V on a cluster": 1.31}, {"member": "hydroxylated monoclinic ZrO₂(-111), with 4.5 bridging OH per nm²", "r²SCAN+rVV10": 0.71, "HSE06-D3(BJ)": 0.68, "rev-vdW-DF2": 0.63, "RPBE": 0.4}, {"member": "hydroxylated α-Al₂O₃(0001), with 15.3 bridging OH per nm²", "r²SCAN+rVV10": 0.37, "HSE06-D3(BJ)": 0.33, "rev-vdW-DF2": 0.32, "RPBE": 0.34}, {"member": "β-Si₃N₄(0001) with 6.0 NH₂ and 6.0 NH per nm²", "note": "Its own record lists a doubt. Its largest rise ends at a product far above its lowest.", "r²SCAN+rVV10": 0.73, "HSE06-D3(BJ)": 0.77, "rev-vdW-DF2": 0.72, "RPBE": 1.06, "ωB97M-V on a cluster": 0.85}], "agreement": {"margin": 0.03, "all methods but RPBE and ωB97M-V on a cluster": {"on_each_member's_sign": {"agree": 4, "disagree": 0}, "on_each_pair's_order": {"agree": 5, "disagree": 0, "too_close_to_tell": 1}}, "all methods": {"on_each_member's_sign": {"agree": 4, "disagree": 0}, "on_each_pair's_order": {"agree": 4, "disagree": 0, "too_close_to_tell": 2}}, "HSE06-D3(BJ) against r²SCAN+rVV10": {"on_each_member's_sign": {"agree": 4, "disagree": 0}, "on_each_pair's_order": {"agree": 5, "disagree": 0, "too_close_to_tell": 1}, "mean_difference": 0.0, "mean_absolute_difference_as_percent_of_the_mean_size": 4.9, "mean_absolute_difference_in_changes_between_members_as_percent_of_their_mean_size": 14.2}, "rev-vdW-DF2 against r²SCAN+rVV10": {"on_each_member's_sign": {"agree": 4, "disagree": 0}, "on_each_pair's_order": {"agree": 5, "disagree": 0, "too_close_to_tell": 1}, "mean_difference": -0.0425, "mean_absolute_difference_as_percent_of_the_mean_size": 5.9, "mean_absolute_difference_in_changes_between_members_as_percent_of_their_mean_size": 10.8}, "RPBE against r²SCAN+rVV10": {"on_each_member's_sign": {"agree": 4, "disagree": 0}, "on_each_pair's_order": {"agree": 4, "disagree": 0, "too_close_to_tell": 2}, "mean_difference": 0.0, "mean_absolute_difference_as_percent_of_the_mean_size": 23.6, "mean_absolute_difference_in_changes_between_members_as_percent_of_their_mean_size": 92.5}, "ωB97M-V on a cluster against r²SCAN+rVV10": {"on_each_member's_sign": {"agree": 2, "disagree": 0}, "on_each_pair's_order": {"agree": 1, "disagree": 0}, "mean_difference": 0.18, "mean_absolute_difference_as_percent_of_the_mean_size": 20.0, "mean_absolute_difference_in_changes_between_members_as_percent_of_their_mean_size": 35.3}}}, {"quantity": "the largest rise on the whole way from the reactants to the products, any desorption included, in eV", "methods_and_checks": [{"for": ["Si(100)-(2×1), with one H on each dimer atom"], "about": "Plane-wave PAW DFT on slabs in VASP 6.6.1, with no zero-point terms. A learned potential proposed the structures, r²SCAN+rVV10 converged them, and any other method is a single point on those. This sort of step hasn't been checked against measurements. Where 17 of our saddles' energies from the gas were set against experiments, mostly for small molecules on silicon and metals, r²SCAN+rVV10 was off by 0.38 eV on average (70% of their mean size), and too low in 16. On the same structures the error was 0.30 eV (55%) in rev-vdW-DF2, 0.28 eV (51%) in RPBE. These checks, and any counts of repeated searches, are from calculations in our DFT code, another code. On our DFT code's structures for 81 cases, VASP's barriers and energies differed from that code's by a mean 0.016 eV in r²SCAN+rVV10 (1.4% of their mean size), by 0.009 eV or less in HSE06-D3(BJ) and RPBE (under 1%), and by 0.031 eV in rev-vdW-DF2 (3%). In the 38 quickest of 64 cases that were repeated whole, r²SCAN+rVV10's values differed by a median 0.013 eV (1%). But three of those searches ended with another path or site, and had values up to fourfold, or 1.5 eV, apart. RPBE has no dispersion term, so can put a state that dispersion binds, as it does a large adsorbed molecule, far too high. The methods' agreement is therefore also counted without it. A value “on a cluster” is a hybrid's on the slab, corrected to the named method on a cluster that is cut from it, and so isn't independent of that hybrid's."}, {"for": ["hydroxylated monoclinic ZrO₂(-111), with 4.5 bridging OH per nm²", "hydroxylated α-Al₂O₃(0001), with 15.3 bridging OH per nm²"], "about": "Plane-wave PAW DFT on slabs in VASP 6.6.1, with no zero-point terms. A learned potential proposed the structures, r²SCAN+rVV10 converged them, and any other method is a single point on those. This sort of step missed our check against measurements. Against 4 measured apparent activation energies, of silanes with silica's OH and of water with Al–CH₃, with zero-point terms added, r²SCAN+rVV10 was off by 0.27 eV on average (31% of their mean size), and too low in 2. On the same structures the error was 0.26 eV (30%) in HSE06-D3(BJ), 0.28 eV (33%) in rev-vdW-DF2, 0.48 eV (56%) in RPBE. Of 5 differences over 0.3 eV between those cases, r²SCAN+rVV10 had the right sign in 3, and was off by 0.45 eV (55%) on average. One reference was measured in supercritical CO₂, and one is our slope through two measured rates. No barrier of a metal precursor, or on a nitride, was checked. As a rough test of energies, one molecule's ligand exchanges in r²SCAN+rVV10 released this share of a whole cycle's measured heat, which includes the film's condensation: 72% for Al₂O₃. These checks, and any counts of repeated searches, are from calculations in our DFT code, another code. On our DFT code's structures for 81 cases, VASP's barriers and energies differed from that code's by a mean 0.016 eV in r²SCAN+rVV10 (1.4% of their mean size), by 0.009 eV or less in HSE06-D3(BJ) and RPBE (under 1%), and by 0.031 eV in rev-vdW-DF2 (3%). In the 38 quickest of 64 cases that were repeated whole, r²SCAN+rVV10's values differed by a median 0.013 eV (1%). But three of those searches ended with another path or site, and had values up to fourfold, or 1.5 eV, apart. RPBE has no dispersion term, so can put a state that dispersion binds, as it does a large adsorbed molecule, far too high. The methods' agreement is therefore also counted without it."}, {"for": ["β-Si₃N₄(0001) with 6.0 NH₂ and 6.0 NH per nm²"], "about": "Plane-wave PAW DFT on slabs in VASP 6.6.1, with no zero-point terms. A learned potential proposed the structures, r²SCAN+rVV10 converged them, and any other method is a single point on those. This sort of step missed our check against measurements. Against 4 measured apparent activation energies, of silanes with silica's OH and of water with Al–CH₃, with zero-point terms added, r²SCAN+rVV10 was off by 0.27 eV on average (31% of their mean size), and too low in 2. On the same structures the error was 0.26 eV (30%) in HSE06-D3(BJ), 0.28 eV (33%) in rev-vdW-DF2, 0.48 eV (56%) in RPBE. Of 5 differences over 0.3 eV between those cases, r²SCAN+rVV10 had the right sign in 3, and was off by 0.45 eV (55%) on average. One reference was measured in supercritical CO₂, and one is our slope through two measured rates. No barrier of a metal precursor, or on a nitride, was checked. As a rough test of energies, one molecule's ligand exchanges in r²SCAN+rVV10 released this share of a whole cycle's measured heat, which includes the film's condensation: 72% for Al₂O₃. These checks, and any counts of repeated searches, are from calculations in our DFT code, another code. On our DFT code's structures for 81 cases, VASP's barriers and energies differed from that code's by a mean 0.016 eV in r²SCAN+rVV10 (1.4% of their mean size), by 0.009 eV or less in HSE06-D3(BJ) and RPBE (under 1%), and by 0.031 eV in rev-vdW-DF2 (3%). In the 38 quickest of 64 cases that were repeated whole, r²SCAN+rVV10's values differed by a median 0.013 eV (1%). But three of those searches ended with another path or site, and had values up to fourfold, or 1.5 eV, apart. RPBE has no dispersion term, so can put a state that dispersion binds, as it does a large adsorbed molecule, far too high. The methods' agreement is therefore also counted without it. A value “on a cluster” is a hybrid's on the slab, corrected to the named method on a cluster that is cut from it, and so isn't independent of that hybrid's."}], "members": [{"member": "Si(100)-(2×1), with one H on each dimer atom", "r²SCAN+rVV10": 1.29, "HSE06-D3(BJ)": 1.11, "rev-vdW-DF2": 1.21, "RPBE": 1.61, "ωB97M-V on a cluster": 1.31}, {"member": "hydroxylated monoclinic ZrO₂(-111), with 4.5 bridging OH per nm²", "r²SCAN+rVV10": 1.28, "HSE06-D3(BJ)": 1.14, "rev-vdW-DF2": 1.11, "RPBE": 0.4}, {"member": "hydroxylated α-Al₂O₃(0001), with 15.3 bridging OH per nm²", "r²SCAN+rVV10": 0.86, "HSE06-D3(BJ)": 0.69, "rev-vdW-DF2": 0.74, "RPBE": 0.62}, {"member": "β-Si₃N₄(0001) with 6.0 NH₂ and 6.0 NH per nm²", "note": "Its own record lists a doubt. Its largest rise ends at a product far above its lowest.", "r²SCAN+rVV10": 1.42, "HSE06-D3(BJ)": 1.29, "rev-vdW-DF2": 1.3, "RPBE": 1.22, "ωB97M-V on a cluster": 1.35}], "agreement": {"margin": 0.03, "all methods but RPBE and ωB97M-V on a cluster": {"on_each_member's_sign": {"agree": 4, "disagree": 0}, "on_each_pair's_order": {"agree": 5, "disagree": 0, "too_close_to_tell": 1}}, "all methods": {"on_each_member's_sign": {"agree": 4, "disagree": 0}, "on_each_pair's_order": {"agree": 3, "disagree": 2, "too_close_to_tell": 1}}, "HSE06-D3(BJ) against r²SCAN+rVV10": {"on_each_member's_sign": {"agree": 4, "disagree": 0}, "on_each_pair's_order": {"agree": 5, "disagree": 0, "too_close_to_tell": 1}, "mean_difference": -0.155, "mean_absolute_difference_as_percent_of_the_mean_size": 12.8, "mean_absolute_difference_in_changes_between_members_as_percent_of_their_mean_size": 10.7}, "rev-vdW-DF2 against r²SCAN+rVV10": {"on_each_member's_sign": {"agree": 4, "disagree": 0}, "on_each_pair's_order": {"agree": 5, "disagree": 0, "too_close_to_tell": 1}, "mean_difference": -0.122, "mean_absolute_difference_as_percent_of_the_mean_size": 10.1, "mean_absolute_difference_in_changes_between_members_as_percent_of_their_mean_size": 16.0}, "RPBE against r²SCAN+rVV10": {"on_each_member's_sign": {"agree": 4, "disagree": 0}, "on_each_pair's_order": {"agree": 3, "disagree": 2, "too_close_to_tell": 1}, "mean_difference": -0.25, "mean_absolute_difference_as_percent_of_the_mean_size": 33.8, "mean_absolute_difference_in_changes_between_members_as_percent_of_their_mean_size": 215.4}, "ωB97M-V on a cluster against r²SCAN+rVV10": {"on_each_member's_sign": {"agree": 2, "disagree": 0}, "on_each_pair's_order": {"agree": 1, "disagree": 0}, "mean_difference": -0.025, "mean_absolute_difference_as_percent_of_the_mean_size": 3.3, "mean_absolute_difference_in_changes_between_members_as_percent_of_their_mean_size": 69.2}}}, {"quantity": "the saddle's energy from the gas, in eV", "methods_and_checks": [{"for": ["Si(100)-(2×1), with one H on each dimer atom"], "about": "Plane-wave PAW DFT on slabs in VASP 6.6.1, with no zero-point terms. A learned potential proposed the structures, r²SCAN+rVV10 converged them, and any other method is a single point on those. This sort of step hasn't been checked against measurements. Where 17 of our saddles' energies from the gas were set against experiments, mostly for small molecules on silicon and metals, r²SCAN+rVV10 was off by 0.38 eV on average (70% of their mean size), and too low in 16. On the same structures the error was 0.30 eV (55%) in rev-vdW-DF2, 0.28 eV (51%) in RPBE. These checks, and any counts of repeated searches, are from calculations in our DFT code, another code. On our DFT code's structures for 81 cases, VASP's barriers and energies differed from that code's by a mean 0.016 eV in r²SCAN+rVV10 (1.4% of their mean size), by 0.009 eV or less in HSE06-D3(BJ) and RPBE (under 1%), and by 0.031 eV in rev-vdW-DF2 (3%). In the 38 quickest of 64 cases that were repeated whole, r²SCAN+rVV10's values differed by a median 0.013 eV (1%). But three of those searches ended with another path or site, and had values up to fourfold, or 1.5 eV, apart. RPBE has no dispersion term, so can put a state that dispersion binds, as it does a large adsorbed molecule, far too high. The methods' agreement is therefore also counted without it. A value “on a cluster” is a hybrid's on the slab, corrected to the named method on a cluster that is cut from it, and so isn't independent of that hybrid's."}, {"for": ["hydroxylated monoclinic ZrO₂(-111), with 4.5 bridging OH per nm²", "hydroxylated α-Al₂O₃(0001), with 15.3 bridging OH per nm²"], "about": "Plane-wave PAW DFT on slabs in VASP 6.6.1, with no zero-point terms. A learned potential proposed the structures, r²SCAN+rVV10 converged them, and any other method is a single point on those. This sort of step missed our check against measurements. Against 4 measured apparent activation energies, of silanes with silica's OH and of water with Al–CH₃, with zero-point terms added, r²SCAN+rVV10 was off by 0.27 eV on average (31% of their mean size), and too low in 2. On the same structures the error was 0.26 eV (30%) in HSE06-D3(BJ), 0.28 eV (33%) in rev-vdW-DF2, 0.48 eV (56%) in RPBE. Of 5 differences over 0.3 eV between those cases, r²SCAN+rVV10 had the right sign in 3, and was off by 0.45 eV (55%) on average. One reference was measured in supercritical CO₂, and one is our slope through two measured rates. No barrier of a metal precursor, or on a nitride, was checked. As a rough test of energies, one molecule's ligand exchanges in r²SCAN+rVV10 released this share of a whole cycle's measured heat, which includes the film's condensation: 72% for Al₂O₃. These checks, and any counts of repeated searches, are from calculations in our DFT code, another code. On our DFT code's structures for 81 cases, VASP's barriers and energies differed from that code's by a mean 0.016 eV in r²SCAN+rVV10 (1.4% of their mean size), by 0.009 eV or less in HSE06-D3(BJ) and RPBE (under 1%), and by 0.031 eV in rev-vdW-DF2 (3%). In the 38 quickest of 64 cases that were repeated whole, r²SCAN+rVV10's values differed by a median 0.013 eV (1%). But three of those searches ended with another path or site, and had values up to fourfold, or 1.5 eV, apart. RPBE has no dispersion term, so can put a state that dispersion binds, as it does a large adsorbed molecule, far too high. The methods' agreement is therefore also counted without it."}, {"for": ["β-Si₃N₄(0001) with 6.0 NH₂ and 6.0 NH per nm²"], "about": "Plane-wave PAW DFT on slabs in VASP 6.6.1, with no zero-point terms. A learned potential proposed the structures, r²SCAN+rVV10 converged them, and any other method is a single point on those. This sort of step missed our check against measurements. Against 4 measured apparent activation energies, of silanes with silica's OH and of water with Al–CH₃, with zero-point terms added, r²SCAN+rVV10 was off by 0.27 eV on average (31% of their mean size), and too low in 2. On the same structures the error was 0.26 eV (30%) in HSE06-D3(BJ), 0.28 eV (33%) in rev-vdW-DF2, 0.48 eV (56%) in RPBE. Of 5 differences over 0.3 eV between those cases, r²SCAN+rVV10 had the right sign in 3, and was off by 0.45 eV (55%) on average. One reference was measured in supercritical CO₂, and one is our slope through two measured rates. No barrier of a metal precursor, or on a nitride, was checked. As a rough test of energies, one molecule's ligand exchanges in r²SCAN+rVV10 released this share of a whole cycle's measured heat, which includes the film's condensation: 72% for Al₂O₃. These checks, and any counts of repeated searches, are from calculations in our DFT code, another code. On our DFT code's structures for 81 cases, VASP's barriers and energies differed from that code's by a mean 0.016 eV in r²SCAN+rVV10 (1.4% of their mean size), by 0.009 eV or less in HSE06-D3(BJ) and RPBE (under 1%), and by 0.031 eV in rev-vdW-DF2 (3%). In the 38 quickest of 64 cases that were repeated whole, r²SCAN+rVV10's values differed by a median 0.013 eV (1%). But three of those searches ended with another path or site, and had values up to fourfold, or 1.5 eV, apart. RPBE has no dispersion term, so can put a state that dispersion binds, as it does a large adsorbed molecule, far too high. The methods' agreement is therefore also counted without it. A value “on a cluster” is a hybrid's on the slab, corrected to the named method on a cluster that is cut from it, and so isn't independent of that hybrid's."}], "members": [{"member": "Si(100)-(2×1), with one H on each dimer atom", "r²SCAN+rVV10": 0.57, "HSE06-D3(BJ)": 0.5, "rev-vdW-DF2": 0.56, "RPBE": 1.61, "ωB97M-V on a cluster": 0.74}, {"member": "hydroxylated monoclinic ZrO₂(-111), with 4.5 bridging OH per nm²", "r²SCAN+rVV10": -3.39, "HSE06-D3(BJ)": -3.53, "rev-vdW-DF2": -2.95, "RPBE": -0.86}, {"member": "hydroxylated α-Al₂O₃(0001), with 15.3 bridging OH per nm²", "r²SCAN+rVV10": -1.71, "HSE06-D3(BJ)": -1.7, "rev-vdW-DF2": -1.46, "RPBE": 0.62}, {"member": "β-Si₃N₄(0001) with 6.0 NH₂ and 6.0 NH per nm²", "note": "Its own record lists a doubt. Its largest rise ends at a product far above its lowest.", "r²SCAN+rVV10": -0.46, "HSE06-D3(BJ)": -0.44, "rev-vdW-DF2": -0.27, "RPBE": 1.22, "ωB97M-V on a cluster": -0.38}], "agreement": {"margin": 0.03, "all methods but RPBE and ωB97M-V on a cluster": {"on_each_member's_sign": {"agree": 4, "disagree": 0}, "on_each_pair's_order": {"agree": 6, "disagree": 0}}, "all methods": {"on_each_member's_sign": {"agree": 2, "disagree": 2}, "on_each_pair's_order": {"agree": 6, "disagree": 0}}, "HSE06-D3(BJ) against r²SCAN+rVV10": {"on_each_member's_sign": {"agree": 4, "disagree": 0}, "on_each_pair's_order": {"agree": 6, "disagree": 0}, "mean_difference": -0.045, "mean_absolute_difference_as_percent_of_the_mean_size": 3.9, "mean_absolute_difference_in_changes_between_members_as_percent_of_their_mean_size": 4.3}, "rev-vdW-DF2 against r²SCAN+rVV10": {"on_each_member's_sign": {"agree": 4, "disagree": 0}, "on_each_pair's_order": {"agree": 6, "disagree": 0}, "mean_difference": 0.218, "mean_absolute_difference_as_percent_of_the_mean_size": 14.5, "mean_absolute_difference_in_changes_between_members_as_percent_of_their_mean_size": 10.7}, "RPBE against r²SCAN+rVV10": {"on_each_member's_sign": {"agree": 2, "disagree": 2}, "on_each_pair's_order": {"agree": 6, "disagree": 0}, "mean_difference": 1.9, "mean_absolute_difference_as_percent_of_the_mean_size": 123.7, "mean_absolute_difference_in_changes_between_members_as_percent_of_their_mean_size": 39.0}, "ωB97M-V on a cluster against r²SCAN+rVV10": {"on_each_member's_sign": {"agree": 2, "disagree": 0}, "on_each_pair's_order": {"agree": 1, "disagree": 0}, "mean_difference": 0.125, "mean_absolute_difference_as_percent_of_the_mean_size": 24.3, "mean_absolute_difference_in_changes_between_members_as_percent_of_their_mean_size": 8.7}}}, {"quantity": "the adsorption energy, in eV", "methods_and_checks": [{"for": ["Si(100)-(2×1), with one H on each dimer atom"], "about": "Plane-wave PAW DFT on slabs in VASP 6.6.1, with no zero-point terms. A learned potential proposed the structures, r²SCAN+rVV10 converged them, and any other method is a single point on those. This sort of step hasn't been checked against measurements. Where 17 of our saddles' energies from the gas were set against experiments, mostly for small molecules on silicon and metals, r²SCAN+rVV10 was off by 0.38 eV on average (70% of their mean size), and too low in 16. On the same structures the error was 0.30 eV (55%) in rev-vdW-DF2, 0.28 eV (51%) in RPBE. These checks, and any counts of repeated searches, are from calculations in our DFT code, another code. On our DFT code's structures for 81 cases, VASP's barriers and energies differed from that code's by a mean 0.016 eV in r²SCAN+rVV10 (1.4% of their mean size), by 0.009 eV or less in HSE06-D3(BJ) and RPBE (under 1%), and by 0.031 eV in rev-vdW-DF2 (3%). In the 38 quickest of 64 cases that were repeated whole, r²SCAN+rVV10's values differed by a median 0.013 eV (1%). But three of those searches ended with another path or site, and had values up to fourfold, or 1.5 eV, apart. RPBE has no dispersion term, so can put a state that dispersion binds, as it does a large adsorbed molecule, far too high. The methods' agreement is therefore also counted without it. A value “on a cluster” is a hybrid's on the slab, corrected to the named method on a cluster that is cut from it, and so isn't independent of that hybrid's."}, {"for": ["hydroxylated monoclinic ZrO₂(-111), with 4.5 bridging OH per nm²", "hydroxylated α-Al₂O₃(0001), with 15.3 bridging OH per nm²"], "about": "Plane-wave PAW DFT on slabs in VASP 6.6.1, with no zero-point terms. A learned potential proposed the structures, r²SCAN+rVV10 converged them, and any other method is a single point on those. This sort of step missed our check against measurements. Against 4 measured apparent activation energies, of silanes with silica's OH and of water with Al–CH₃, with zero-point terms added, r²SCAN+rVV10 was off by 0.27 eV on average (31% of their mean size), and too low in 2. On the same structures the error was 0.26 eV (30%) in HSE06-D3(BJ), 0.28 eV (33%) in rev-vdW-DF2, 0.48 eV (56%) in RPBE. Of 5 differences over 0.3 eV between those cases, r²SCAN+rVV10 had the right sign in 3, and was off by 0.45 eV (55%) on average. One reference was measured in supercritical CO₂, and one is our slope through two measured rates. No barrier of a metal precursor, or on a nitride, was checked. As a rough test of energies, one molecule's ligand exchanges in r²SCAN+rVV10 released this share of a whole cycle's measured heat, which includes the film's condensation: 72% for Al₂O₃. These checks, and any counts of repeated searches, are from calculations in our DFT code, another code. On our DFT code's structures for 81 cases, VASP's barriers and energies differed from that code's by a mean 0.016 eV in r²SCAN+rVV10 (1.4% of their mean size), by 0.009 eV or less in HSE06-D3(BJ) and RPBE (under 1%), and by 0.031 eV in rev-vdW-DF2 (3%). In the 38 quickest of 64 cases that were repeated whole, r²SCAN+rVV10's values differed by a median 0.013 eV (1%). But three of those searches ended with another path or site, and had values up to fourfold, or 1.5 eV, apart. RPBE has no dispersion term, so can put a state that dispersion binds, as it does a large adsorbed molecule, far too high. The methods' agreement is therefore also counted without it."}, {"for": ["β-Si₃N₄(0001) with 6.0 NH₂ and 6.0 NH per nm²"], "about": "Plane-wave PAW DFT on slabs in VASP 6.6.1, with no zero-point terms. A learned potential proposed the structures, r²SCAN+rVV10 converged them, and any other method is a single point on those. This sort of step missed our check against measurements. Against 4 measured apparent activation energies, of silanes with silica's OH and of water with Al–CH₃, with zero-point terms added, r²SCAN+rVV10 was off by 0.27 eV on average (31% of their mean size), and too low in 2. On the same structures the error was 0.26 eV (30%) in HSE06-D3(BJ), 0.28 eV (33%) in rev-vdW-DF2, 0.48 eV (56%) in RPBE. Of 5 differences over 0.3 eV between those cases, r²SCAN+rVV10 had the right sign in 3, and was off by 0.45 eV (55%) on average. One reference was measured in supercritical CO₂, and one is our slope through two measured rates. No barrier of a metal precursor, or on a nitride, was checked. As a rough test of energies, one molecule's ligand exchanges in r²SCAN+rVV10 released this share of a whole cycle's measured heat, which includes the film's condensation: 72% for Al₂O₃. These checks, and any counts of repeated searches, are from calculations in our DFT code, another code. On our DFT code's structures for 81 cases, VASP's barriers and energies differed from that code's by a mean 0.016 eV in r²SCAN+rVV10 (1.4% of their mean size), by 0.009 eV or less in HSE06-D3(BJ) and RPBE (under 1%), and by 0.031 eV in rev-vdW-DF2 (3%). In the 38 quickest of 64 cases that were repeated whole, r²SCAN+rVV10's values differed by a median 0.013 eV (1%). But three of those searches ended with another path or site, and had values up to fourfold, or 1.5 eV, apart. RPBE has no dispersion term, so can put a state that dispersion binds, as it does a large adsorbed molecule, far too high. The methods' agreement is therefore also counted without it. A value “on a cluster” is a hybrid's on the slab, corrected to the named method on a cluster that is cut from it, and so isn't independent of that hybrid's."}], "members": [{"member": "Si(100)-(2×1), with one H on each dimer atom", "r²SCAN+rVV10": -0.51, "HSE06-D3(BJ)": -0.6, "rev-vdW-DF2": -0.48, "RPBE": 0.53, "ωB97M-V on a cluster": -0.57}, {"member": "hydroxylated monoclinic ZrO₂(-111), with 4.5 bridging OH per nm²", "note": "In its adsorbed state a bond of the surface's own has already changed.", "r²SCAN+rVV10": -4.09, "HSE06-D3(BJ)": -4.22, "rev-vdW-DF2": -3.58, "RPBE": -1.26}, {"member": "hydroxylated α-Al₂O₃(0001), with 15.3 bridging OH per nm²", "r²SCAN+rVV10": -2.08, "HSE06-D3(BJ)": -2.03, "rev-vdW-DF2": -1.79, "RPBE": 0.28}, {"member": "β-Si₃N₄(0001) with 6.0 NH₂ and 6.0 NH per nm²", "note": "Its own record lists a doubt. Its largest rise ends at a product far above its lowest.", "r²SCAN+rVV10": -1.19, "HSE06-D3(BJ)": -1.2, "rev-vdW-DF2": -0.99, "RPBE": 0.16, "ωB97M-V on a cluster": -1.23}], "agreement": {"margin": 0.03, "all methods but RPBE and ωB97M-V on a cluster": {"on_each_member's_sign": {"agree": 4, "disagree": 0}, "on_each_pair's_order": {"agree": 6, "disagree": 0}}, "all methods": {"on_each_member's_sign": {"agree": 1, "disagree": 3}, "on_each_pair's_order": {"agree": 5, "disagree": 1}}, "HSE06-D3(BJ) against r²SCAN+rVV10": {"on_each_member's_sign": {"agree": 4, "disagree": 0}, "on_each_pair's_order": {"agree": 6, "disagree": 0}, "mean_difference": -0.045, "mean_absolute_difference_as_percent_of_the_mean_size": 3.6, "mean_absolute_difference_in_changes_between_members_as_percent_of_their_mean_size": 5.3}, "rev-vdW-DF2 against r²SCAN+rVV10": {"on_each_member's_sign": {"agree": 4, "disagree": 0}, "on_each_pair's_order": {"agree": 6, "disagree": 0}, "mean_difference": 0.257, "mean_absolute_difference_as_percent_of_the_mean_size": 13.1, "mean_absolute_difference_in_changes_between_members_as_percent_of_their_mean_size": 13.2}, "RPBE against r²SCAN+rVV10": {"on_each_member's_sign": {"agree": 1, "disagree": 3}, "on_each_pair's_order": {"agree": 5, "disagree": 1}, "mean_difference": 1.9, "mean_absolute_difference_as_percent_of_the_mean_size": 96.3, "mean_absolute_difference_in_changes_between_members_as_percent_of_their_mean_size": 54.9}, "ωB97M-V on a cluster against r²SCAN+rVV10": {"on_each_member's_sign": {"agree": 2, "disagree": 0}, "on_each_pair's_order": {"agree": 1, "disagree": 0}, "mean_difference": -0.05, "mean_absolute_difference_as_percent_of_the_mean_size": 5.9, "mean_absolute_difference_in_changes_between_members_as_percent_of_their_mean_size": 2.9}}}, {"quantity": "the reaction energy, in eV", "methods_and_checks": [{"for": ["Si(100)-(2×1), with one H on each dimer atom"], "about": "Plane-wave PAW DFT on slabs in VASP 6.6.1, with no zero-point terms. A learned potential proposed the structures, r²SCAN+rVV10 converged them, and any other method is a single point on those. This sort of step hasn't been checked against measurements. Where 17 of our saddles' energies from the gas were set against experiments, mostly for small molecules on silicon and metals, r²SCAN+rVV10 was off by 0.38 eV on average (70% of their mean size), and too low in 16. On the same structures the error was 0.30 eV (55%) in rev-vdW-DF2, 0.28 eV (51%) in RPBE. These checks, and any counts of repeated searches, are from calculations in our DFT code, another code. On our DFT code's structures for 81 cases, VASP's barriers and energies differed from that code's by a mean 0.016 eV in r²SCAN+rVV10 (1.4% of their mean size), by 0.009 eV or less in HSE06-D3(BJ) and RPBE (under 1%), and by 0.031 eV in rev-vdW-DF2 (3%). In the 38 quickest of 64 cases that were repeated whole, r²SCAN+rVV10's values differed by a median 0.013 eV (1%). But three of those searches ended with another path or site, and had values up to fourfold, or 1.5 eV, apart. RPBE has no dispersion term, so can put a state that dispersion binds, as it does a large adsorbed molecule, far too high. The methods' agreement is therefore also counted without it. A value “on a cluster” is a hybrid's on the slab, corrected to the named method on a cluster that is cut from it, and so isn't independent of that hybrid's."}, {"for": ["hydroxylated monoclinic ZrO₂(-111), with 4.5 bridging OH per nm²", "hydroxylated α-Al₂O₃(0001), with 15.3 bridging OH per nm²"], "about": "Plane-wave PAW DFT on slabs in VASP 6.6.1, with no zero-point terms. A learned potential proposed the structures, r²SCAN+rVV10 converged them, and any other method is a single point on those. This sort of step missed our check against measurements. Against 4 measured apparent activation energies, of silanes with silica's OH and of water with Al–CH₃, with zero-point terms added, r²SCAN+rVV10 was off by 0.27 eV on average (31% of their mean size), and too low in 2. On the same structures the error was 0.26 eV (30%) in HSE06-D3(BJ), 0.28 eV (33%) in rev-vdW-DF2, 0.48 eV (56%) in RPBE. Of 5 differences over 0.3 eV between those cases, r²SCAN+rVV10 had the right sign in 3, and was off by 0.45 eV (55%) on average. One reference was measured in supercritical CO₂, and one is our slope through two measured rates. No barrier of a metal precursor, or on a nitride, was checked. As a rough test of energies, one molecule's ligand exchanges in r²SCAN+rVV10 released this share of a whole cycle's measured heat, which includes the film's condensation: 72% for Al₂O₃. These checks, and any counts of repeated searches, are from calculations in our DFT code, another code. On our DFT code's structures for 81 cases, VASP's barriers and energies differed from that code's by a mean 0.016 eV in r²SCAN+rVV10 (1.4% of their mean size), by 0.009 eV or less in HSE06-D3(BJ) and RPBE (under 1%), and by 0.031 eV in rev-vdW-DF2 (3%). In the 38 quickest of 64 cases that were repeated whole, r²SCAN+rVV10's values differed by a median 0.013 eV (1%). But three of those searches ended with another path or site, and had values up to fourfold, or 1.5 eV, apart. RPBE has no dispersion term, so can put a state that dispersion binds, as it does a large adsorbed molecule, far too high. The methods' agreement is therefore also counted without it."}, {"for": ["β-Si₃N₄(0001) with 6.0 NH₂ and 6.0 NH per nm²"], "about": "Plane-wave PAW DFT on slabs in VASP 6.6.1, with no zero-point terms. A learned potential proposed the structures, r²SCAN+rVV10 converged them, and any other method is a single point on those. This sort of step missed our check against measurements. Against 4 measured apparent activation energies, of silanes with silica's OH and of water with Al–CH₃, with zero-point terms added, r²SCAN+rVV10 was off by 0.27 eV on average (31% of their mean size), and too low in 2. On the same structures the error was 0.26 eV (30%) in HSE06-D3(BJ), 0.28 eV (33%) in rev-vdW-DF2, 0.48 eV (56%) in RPBE. Of 5 differences over 0.3 eV between those cases, r²SCAN+rVV10 had the right sign in 3, and was off by 0.45 eV (55%) on average. One reference was measured in supercritical CO₂, and one is our slope through two measured rates. No barrier of a metal precursor, or on a nitride, was checked. As a rough test of energies, one molecule's ligand exchanges in r²SCAN+rVV10 released this share of a whole cycle's measured heat, which includes the film's condensation: 72% for Al₂O₃. These checks, and any counts of repeated searches, are from calculations in our DFT code, another code. On our DFT code's structures for 81 cases, VASP's barriers and energies differed from that code's by a mean 0.016 eV in r²SCAN+rVV10 (1.4% of their mean size), by 0.009 eV or less in HSE06-D3(BJ) and RPBE (under 1%), and by 0.031 eV in rev-vdW-DF2 (3%). In the 38 quickest of 64 cases that were repeated whole, r²SCAN+rVV10's values differed by a median 0.013 eV (1%). But three of those searches ended with another path or site, and had values up to fourfold, or 1.5 eV, apart. RPBE has no dispersion term, so can put a state that dispersion binds, as it does a large adsorbed molecule, far too high. The methods' agreement is therefore also counted without it. A value “on a cluster” is a hybrid's on the slab, corrected to the named method on a cluster that is cut from it, and so isn't independent of that hybrid's."}], "members": [{"member": "Si(100)-(2×1), with one H on each dimer atom", "r²SCAN+rVV10": 0.79, "HSE06-D3(BJ)": 0.5, "rev-vdW-DF2": 0.72, "RPBE": 1.17, "ωB97M-V on a cluster": 0.71}, {"member": "hydroxylated monoclinic ZrO₂(-111), with 4.5 bridging OH per nm²", "r²SCAN+rVV10": -2.81, "HSE06-D3(BJ)": -3.07, "rev-vdW-DF2": -2.47, "RPBE": -1.09}, {"member": "hydroxylated α-Al₂O₃(0001), with 15.3 bridging OH per nm²", "r²SCAN+rVV10": -1.57, "HSE06-D3(BJ)": -1.71, "rev-vdW-DF2": -1.4, "RPBE": -0.08}, {"member": "β-Si₃N₄(0001) with 6.0 NH₂ and 6.0 NH per nm²", "note": "Its own record lists a doubt. In RPBE another of its products lies lower. Its largest rise ends at a product far above its lowest.", "r²SCAN+rVV10": -0.45, "HSE06-D3(BJ)": -0.5, "rev-vdW-DF2": -0.2, "RPBE": 1.15}], "agreement": {"margin": 0.03, "all methods but RPBE and ωB97M-V on a cluster": {"on_each_member's_sign": {"agree": 4, "disagree": 0}, "on_each_pair's_order": {"agree": 6, "disagree": 0}}, "all methods": {"on_each_member's_sign": {"agree": 3, "disagree": 1}, "on_each_pair's_order": {"agree": 5, "disagree": 0, "too_close_to_tell": 1}}, "HSE06-D3(BJ) against r²SCAN+rVV10": {"on_each_member's_sign": {"agree": 4, "disagree": 0}, "on_each_pair's_order": {"agree": 6, "disagree": 0}, "mean_difference": -0.185, "mean_absolute_difference_as_percent_of_the_mean_size": 13.2, "mean_absolute_difference_in_changes_between_members_as_percent_of_their_mean_size": 7.0}, "rev-vdW-DF2 against r²SCAN+rVV10": {"on_each_member's_sign": {"agree": 4, "disagree": 0}, "on_each_pair's_order": {"agree": 6, "disagree": 0}, "mean_difference": 0.172, "mean_absolute_difference_as_percent_of_the_mean_size": 14.8, "mean_absolute_difference_in_changes_between_members_as_percent_of_their_mean_size": 11.0}, "RPBE against r²SCAN+rVV10": {"on_each_member's_sign": {"agree": 3, "disagree": 1}, "on_each_pair's_order": {"agree": 5, "disagree": 0, "too_close_to_tell": 1}, "mean_difference": 1.3, "mean_absolute_difference_as_percent_of_the_mean_size": 92.3, "mean_absolute_difference_in_changes_between_members_as_percent_of_their_mean_size": 34.6}}}]}